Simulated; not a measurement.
{"formula": "CrMn4Ga", "space_group": "C2/m", "property": "plasma frequency and Fermi velocity", "method": {"name": "r²SCAN", "program": "The DFT code and BoltzTraP2 26.3.1", "known_error": "In our tests on 28 metals, its plasma frequencies missed the measured ones by 13% in the median and were mostly too high, most of all in the magnets Fe and FeSn, at 1.7 and 2.6 times the measured."}, "notes": ["BoltzTraP2 interpolated the bands from 798 irreducible k-points. The sums over the Fermi surface are at 300 K, without spin–orbit coupling. The plasma frequency is Drude's, unscreened. All electrons are taken to have one mean free path λ, which isn't calculated. Correlations that make electrons heavier are left out.", "These are the figures of the magnetic order that is given, and can change much with that order.", "The remaining notes are on the crystal's structure and ground state.", "r²SCAN puts the magnetic metals Cr, Fe and Co too low in energy beside many of their compounds, so one that has been made can seem unstable, most of all where that element is among its competing phases.", "r²SCAN can give a metal moments that are too large, or that the real one lacks, and can choose the wrong order.", "r²SCAN's large moments on Mn made several metals' volumes over 5% too large in our tests."], "structure": {"cell": {"a": 9.655, "b": 3.131, "c": 6.098, "beta": 108.49}, "sites": [["Cr", "2a", 0, 0, 0], ["Mn", "4i", 0.3322, 0, 0.1606], ["Mn", "4i", 0.3315, 0, 0.6701], ["Ga", "2c", 0, 0, 0.5]], "relaxed_in": "r²SCAN", "starting_structure": "a calculated one from the Alexandria database"}, "values": {"plasma_frequency_eV": 3.22, "rms_fermi_velocity_1e5_m_per_s": 3.45, "resistivity_times_mean_free_path_1e-16_ohm_m2": 17.5, "lowest_plasma_frequency_eV": 1.84, "highest_plasma_frequency_eV": 4.22, "resistivity_times_mean_free_path_along_best_axis_1e-16_ohm_m2": 11.1, "resistivity_times_mean_free_path_along_worst_axis_1e-16_ohm_m2": 42.7}, "ground_state": {"method": "r²SCAN", "program": "dft", "energy_above_hull_meV_per_atom": 34, "magnetic_order": "antiferromagnetic"}, "notes_on_the_results": {"notes": ["The plasma frequency is 4.22 eV along b, 3.13 at 4° from c and 1.84 at 4° from the normal to the bc plane, with a root mean square of 3.22. On their own k-mesh, these sums have 0.48 states per eV and atom at the Fermi level.", "The resistivity times λ is 11.1 × 10⁻¹⁶ Ω m² along b, 17.5 at 5° from c and 42.7 at 5° from the normal to the bc plane, with a harmonic mean of 17.5."]}, "run_times": {"this_property": ["r²SCAN single point with band energies, 6 runs (12 atoms, 480 k-points, spin-polarised): from 25 s (bands at 124 k-points) to 51 s (bands at 320 k-points) on 16 vCPUs (AMD EPYC), summing to 4.1 min.", "BoltzTraP2, band interpolation and Boltzmann transport, 3 runs (12 atoms, 20 bands): from 4 s (124 irreducible k-points) to 8 s (798 irreducible k-points) on 4 vCPUs (AMD EPYC), summing to 17 s.", "Together these used 66 vCPU-minutes."]}}